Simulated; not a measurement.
{"material": "amorphous Hf₀.₅Ti₀.₅O₁.₄₅N₀.₃₆ on Si", "family": "amorphous insulators on silicon, germanium and other cubic channels", "design": {"channel": "Si", "host": "Hf", "guest": "Ti", "share": 0.5, "nitrogen": 0.2}, "what": "one periodic stack of amorphous Hf₀.₅Ti₀.₅O₁.₄₅N₀.₃₆ and Si(001), with two interfaces", "formula": "Hf21Ti21N18O73Si88", "method": "A stack is periodic, with two abrupt interfaces on Si(001), and has no native oxide, interlayer, hydrogen or fixed charge. The insulator has just enough extra anions to take the electrons of the faces' cut bonds. The insulator was melted and quenched between the faces by the learned potential PET-MAD, with every mass set to 25 u, under restraints that keep the channel whole, its back bonds free of anions, the anions apart and the film unpolarised. Then r²SCAN relaxed it for up to about eight steps at one k-point, with the channel's inner planes held, and lined up the two sides by the potentials at their atoms. The insulator's edges are medians over 6 cells of the glass alone, which PET-MAD quenched and r²SCAN relaxed. They are from PBE0 with 1/ε∞ of exact exchange, in one snapshot of PET-MAD's zero-point and 300 K vibrations. The channel's edges are HSE06's at r²SCAN's lattice, with the valence edge raised as spin–orbit coupling raises r²SCAN's. The code is our DFT code, but for the channel's lattice and spin–orbit shift and the glass's ε∞, which are VASP's.", "check_against_measurements": {"summary": "This method failed its check, against internal photoemission from one group on 12 channels and photoemission from seven groups on silicon. Between channels, a change in the insulator's conduction edge over the channel's valence edge was 0.68 eV off (root mean square), where 0.5 was allowed and predicting no change gives 0.70. A change of insulator was 0.69 eV off for electrons, against 0.64, and 0.87 for holes, against 0.92. Without silica, both were about twice as far off as predicting no change. Against internal photoemission, the conduction edges of insulators other than silica lay 0.5 eV too low on silicon, on average, and 0.5 eV too high on germanium. Barriers for holes were 0.7 eV too high on average, and Al₂O₃'s and HfO₂'s on silicon 0.9 to 2.3 eV too high. Nine of the alloy channels weren't compared, SiGe among them. The channel's gap, which the barrier for electrons subtracts, is unchecked, as are the density, the permittivity and the bonds.", "properties": {}}, "caveats": ["The potential feels no long-range field, and it sets where the ions near the interface end up, and so the interface's dipole. Melting eight pairs again in r²SCAN moved their mean barriers by up to 0.7 eV, and the standard errors leave that out.", "A stack has a gap if r²SCAN gives it over 0.3 eV at its one k-point. The others are averaged in, and the mean is unsound if they are the majority.", "By our own rule, a cell is partly crystallised if its cations' strongest Bragg peak is over half a perfect crystal's. Glassy ones have 0.15 to 0.4 of it, and some lie between.", "The hybrid's gaps of these glasses can miss those of real films by about 2 eV either way. Silica's is 9.9 eV against a measured 8.9 (Afanas'ev and Stesmans, 2000)."], "against_photoemission": "This very pair wasn't compared. In the check's Al₂Hf₂O₇ on Si, the insulator's conduction edge over the channel's valence edge is 0.76 eV below one group's measured value, and the barrier for holes is 1.77 eV above one group's measured value. In the check's HfO₂ on Si, the insulator's conduction edge over the channel's valence edge is 0.65 eV below the median of 3 series of measurements (whose values span 0.1 eV), and the barrier for holes is 1.12 eV above the median of 6 series of measurements (whose values span 0.6 eV). In the check's Hf₀.₇Si₀.₃O₂ on Si, the insulator's conduction edge over the channel's valence edge is 0.37 eV below the median of 2 series of measurements (whose values span 0.5 eV), and the barrier for holes is 1.20 eV above the median of 2 series of measurements (whose values span 0.6 eV). In the check's Hf₀.₉Si₀.₁O₂ on Si, the insulator's conduction edge over the channel's valence edge is 0.25 eV below one group's measured value, and the barrier for holes is 0.63 eV above one group's measured value. In the check's TiO₂ on Si, the barrier for holes is 1.13 eV above one group's measured value. Nitrogen moves the valence edge, and this design may miss by another amount.", "this_stack": {"electron_barrier_ev": null, "hole_barrier_ev": null, "r2scan_gap_at_one_k_point_ev": 0.026}, "mean_of_all_stacks": {"electron_barrier_ev": null, "hole_barrier_ev": null, "percent_with_a_gap": 40.0}, "partly_crystallised": false, "strongest_bragg_peak_of_the_cations": 0.293, "mean_atom_of_the_channel_faces": {"bonds_to_insulator_anions": 1.875, "bonds_to_insulator_cations": 0.0, "bonds_along_the_face": 0.125, "share_with_under_four_bonds": 0.0}, "largest_force_left_ev_angstrom": 0.12, "quench_ps": 13.8, "structure_from_learned_potential": {"lattice_angstrom": [[10.88, 0.0, 0.0], [0.0, 10.88, 0.0], [0.0, 0.0, 29.955]], "sites_fractional": [["Si", 0.0042, 0.9667, 0.4575], ["Si", 0.2596, 0.2749, 0.4505], ["Si", 0.0168, 0.5288, 0.4527], ["Si", 0.232, 0.7237, 0.452], ["Si", 0.4978, 0.0229, 0.4621], ["Si", 0.7377, 0.2068, 0.4618], ["Si", 0.4797, 0.4714, 0.4557], ["Si", 0.773, 0.7827, 0.465], ["Si", 0.1159, 0.3796, 0.4074], ["Si", 0.3708, 0.1262, 0.4098], ["Si", 0.1276, 0.8646, 0.4057], ["Si", 0.381, 0.6194, 0.4098], ["Si", 0.632, 0.3627, 0.4148], ["Si", 0.8797, 0.1099, 0.413], ["Si", 0.6216, 0.8787, 0.417], ["Si", 0.8664, 0.6356, 0.4121], ["Si", 0.9935, 0.2455, 0.3651], ["Si", 0.2502, 0.9987, 0.3636], ["Si", 0.9947, 0.7465, 0.3625], ["Si", 0.2501, 0.5002, 0.3631], ["Si", 0.5027, 0.2494, 0.3649], ["Si", 0.7473, 0.9961, 0.3657], ["Si", 0.5029, 0.7528, 0.3665], ["Si", 0.7489, 0.4979, 0.3671], ["Si", 0.125, 0.125, 0.3178], ["Si", 0.375, 0.375, 0.3178], ["Si", 0.125, 0.625, 0.3178], ["Si", 0.375, 0.875, 0.3178], ["Si", 0.625, 0.125, 0.3178], ["Si", 0.875, 0.375, 0.3178], ["Si", 0.625, 0.625, 0.3178], ["Si", 0.875, 0.875, 0.3178], ["Si", 0.0, 0.0, 0.2724], ["Si", 0.25, 0.25, 0.2724], ["Si", 0.0, 0.5, 0.2724], ["Si", 0.25, 0.75, 0.2724], ["Si", 0.5, 0.0, 0.2724], ["Si", 0.75, 0.25, 0.2724], ["Si", 0.5, 0.5, 0.2724], ["Si", 0.75, 0.75, 0.2724], ["Si", 0.125, 0.375, 0.227], ["Si", 0.375, 0.125, 0.227], ["Si", 0.125, 0.875, 0.227], ["Si", 0.375, 0.625, 0.227], ["Si", 0.625, 0.375, 0.227], ["Si", 0.875, 0.125, 0.227], ["Si", 0.625, 0.875, 0.227], ["Si", 0.875, 0.625, 0.227], ["Si", 0.0, 0.25, 0.1816], ["Si", 0.25, 0.0, 0.1816], ["Si", 0.0, 0.75, 0.1816], ["Si", 0.25, 0.5, 0.1816], ["Si", 0.5, 0.25, 0.1816], ["Si", 0.75, 0.0, 0.1816], ["Si", 0.5, 0.75, 0.1816], ["Si", 0.75, 0.5, 0.1816], ["Si", 0.125, 0.125, 0.1362], ["Si", 0.375, 0.375, 0.1362], ["Si", 0.125, 0.625, 0.1362], ["Si", 0.375, 0.875, 0.1362], ["Si", 0.625, 0.125, 0.1362], ["Si", 0.875, 0.375, 0.1362], ["Si", 0.625, 0.625, 0.1362], ["Si", 0.875, 0.875, 0.1362], ["Si", 0.9982, 0.0004, 0.091], ["Si", 0.2419, 0.2603, 0.091], ["Si", 0.9992, 0.4985, 0.0894], ["Si", 0.2509, 0.7545, 0.0867], ["Si", 0.4927, 1.0, 0.0899], ["Si", 0.7539, 0.253, 0.091], ["Si", 0.4974, 0.5023, 0.0904], ["Si", 0.7411, 0.7582, 0.0912], ["Si", 0.12, 0.3746, 0.0394], ["Si", 0.3622, 0.1321, 0.0478], ["Si", 0.1168, 0.8831, 0.0416], ["Si", 0.3791, 0.6244, 0.0412], ["Si", 0.6308, 0.3821, 0.047], ["Si", 0.8801, 0.129, 0.0452], ["Si", 0.6071, 0.8676, 0.0424], ["Si", 0.8728, 0.6351, 0.0503], ["Si", 0.0285, 0.2137, 0.9927], ["Si", 0.2001, 0.055, 0.0013], ["Si", 0.0066, 0.7316, 0.9988], ["Si", 0.2223, 0.5315, 0.9959], ["Si", 0.5168, 0.236, 0.0079], ["Si", 0.725, 0.0187, 0.0076], ["Si", 0.517, 0.7192, 0.9866], ["Si", 0.7351, 0.5343, 0.0034], ["O", 0.8314, 0.4888, 0.9633], ["O", 0.469, 0.4341, 0.7085], ["O", 0.6893, 0.079, 0.5863], ["N", 0.7447, 0.0783, 0.7716], ["O", 0.9689, 0.4771, 0.8245], ["N", 0.861, 0.3587, 0.5989], ["Ti", 0.7238, 0.7311, 0.5729], ["N", 0.9697, 0.2466, 0.94], ["N", 0.5835, 0.1608, 0.8567], ["N", 0.1186, 0.6364, 0.9867], ["Hf", 0.7497, 0.2251, 0.7285], ["O", 0.9352, 0.1256, 0.5981], ["O", 0.0564, 0.3627, 0.6673], ["N", 0.1098, 0.5898, 0.6031], ["Hf", 0.6407, 0.9314, 0.7465], ["Ti", 0.1886, 0.4251, 0.6313], ["Ti", 0.923, 0.2596, 0.6454], ["O", 0.5909, 0.3853, 0.6308], ["Ti", 0.3721, 0.0939, 0.7465], ["O", 0.8585, 0.4971, 0.7518], ["O", 0.2055, 0.6163, 0.8399], ["O", 0.7172, 0.3204, 0.788], ["Hf", 0.3244, 0.3741, 0.7484], ["O", 0.3236, 0.9806, 0.6852], ["N", 0.0453, 0.8657, 0.8306], ["Hf", 0.1444, 0.928, 0.7098], ["O", 0.5897, 0.979, 0.6821], ["Hf", 0.7998, 0.6566, 0.9179], ["O", 0.7357, 0.8506, 0.8017], ["O", 0.9632, 0.4833, 0.5001], ["O", 0.63, 0.2909, 0.5538], ["O", 0.4767, 0.984, 0.7706], ["Hf", 0.7537, 0.9611, 0.6442], ["O", 0.2056, 0.088, 0.5829], ["O", 0.3403, 0.2864, 0.881], ["O", 0.5822, 0.2164, 0.7014], ["O", 0.5196, 0.5109, 0.5057], ["O", 0.8867, 0.6263, 0.6768], ["O", 0.0523, 0.1598, 0.8388], ["O", 0.6811, 0.75, 0.885], ["O", 0.7719, 0.8475, 0.7039], ["Hf", 0.9788, 0.4875, 0.5645], ["Ti", 0.7278, 0.1733, 0.8263], ["O", 0.1609, 0.753, 0.6734], ["O", 0.931, 0.771, 0.9531], ["Ti", 0.9632, 0.1305, 0.8899], ["O", 0.6169, 0.845, 0.6113], ["O", 0.1459, 0.3335, 0.7552], ["Hf", 0.2571, 0.881, 0.8226], ["Hf", 0.0406, 0.6426, 0.8168], ["O", 0.4621, 0.5222, 0.8868], ["O", 0.5141, 0.9857, 0.9249], ["O", 0.7704, 0.9873, 0.9579], ["O", 0.4057, 0.276, 0.5506], ["Ti", 0.4002, 0.3971, 0.9186], ["Ti", 0.4129, 0.1711, 0.8449], ["O", 0.4237, 0.01, 0.5129], ["O", 0.9302, 0.7408, 0.768], ["O", 0.9946, 0.9107, 0.6616], ["O", 0.8477, 0.8475, 0.603], ["Ti", 0.2138, 0.646, 0.7248], ["Ti", 0.4985, 0.6254, 0.7139], ["Hf", 0.7564, 0.5061, 0.6366], ["Hf", 0.7731, 0.6679, 0.7344], ["Hf", 0.4632, 0.8978, 0.6417], ["Hf", 0.515, 0.449, 0.5673], ["O", 0.2815, 0.4893, 0.9471], ["O", 0.2043, 0.7944, 0.7571], ["Hf", 0.2363, 0.9228, 0.5385], ["O", 0.276, 0.7874, 0.4987], ["N", 0.3863, 0.2379, 0.7868], ["N", 0.8609, 0.6145, 0.5902], ["O", 0.3655, 0.3749, 0.4634], ["O", 0.8918, 0.8762, 0.4734], ["Hf", 0.3364, 0.6641, 0.8848], ["O", 0.8405, 0.2902, 0.8589], ["O", 0.272, 0.0167, 0.9562], ["N", 0.6501, 0.6404, 0.9745], ["O", 0.1197, 0.3563, 0.5748], ["N", 0.2164, 0.8193, 0.8945], ["Hf", 0.6049, 0.7317, 0.8259], ["Hf", 0.0812, 0.1624, 0.7761], ["Ti", 0.3582, 0.937, 0.9131], ["O", 0.1232, 0.095, 0.6638], ["O", 0.806, 0.0657, 0.8724], ["O", 0.3392, 0.8331, 0.5932], ["Ti", 0.4866, 0.3122, 0.6687], ["O", 0.7053, 0.2674, 0.9354], ["Ti", 0.7921, 0.2179, 0.5625], ["O", 0.1293, 0.622, 0.4674], ["O", 0.8263, 0.3658, 0.6835], ["N", 0.3293, 0.0237, 0.8587], ["O", 0.9377, 0.2569, 0.7465], ["Ti", 0.8068, 0.4486, 0.82], ["O", 0.1011, 0.8679, 0.5834], ["O", 0.3498, 0.5749, 0.7531], ["O", 0.6546, 0.5795, 0.6897], ["O", 0.1018, 0.9862, 0.499], ["O", 0.7101, 0.5898, 0.8033], ["N", 0.8298, 0.2295, 0.5061], ["Ti", 0.239, 0.2469, 0.5572], ["O", 0.3377, 0.2235, 0.7017], ["Ti", 0.047, 0.0076, 0.6138], ["N", 0.577, 0.7333, 0.7505], ["Ti", 0.9137, 0.8952, 0.791], ["O", 0.7768, 0.4991, 0.8818], ["Hf", 0.2772, 0.6724, 0.6208], ["O", 0.205, 0.2275, 0.4986], ["N", 0.2224, 0.0367, 0.7659], ["Ti", 0.986, 0.4149, 0.7278], ["O", 0.9526, 0.6848, 0.8761], ["O", 0.4253, 0.7551, 0.9448], ["N", 0.4197, 0.7742, 0.8407], ["O", 0.2489, 0.5297, 0.6753], ["O", 0.0239, 0.9952, 0.9144], ["Hf", 0.5316, 0.1326, 0.5548], ["Hf", 0.6583, 0.0897, 0.918], ["O", 0.8212, 0.1286, 0.6723], ["Ti", 0.2871, 0.1337, 0.6447], ["N", 0.3061, 0.2949, 0.6267], ["Hf", 0.9798, 0.7256, 0.6299], ["O", 0.0903, 0.5613, 0.7482], ["O", 0.4164, 0.7237, 0.6709], ["O", 0.6125, 0.1225, 0.9946], ["O", 0.6285, 0.5838, 0.5911], ["N", 0.7162, 0.7459, 0.5149], ["O", 0.9973, 0.9974, 0.7504], ["O", 0.4378, 0.0749, 0.6128], ["Ti", 0.0472, 0.8346, 0.8951], ["O", 0.6082, 0.1205, 0.4828], ["Ti", 0.83, 0.3548, 0.9189], ["O", 0.4674, 0.3044, 0.9638], ["O", 0.3617, 0.5278, 0.5941]]}, "structure_after_r2scan": {"lattice_angstrom": [[10.88, 0.0, 0.0], [0.0, 10.88, 0.0], [0.0, 0.0, 29.955]], "sites_fractional": [["Si", 0.0093, 0.9658, 0.4565], ["Si", 0.2635, 0.2743, 0.4497], ["Si", 0.0206, 0.5278, 0.4507], ["Si", 0.2354, 0.7242, 0.45], ["Si", 0.5032, 0.0242, 0.4602], ["Si", 0.7415, 0.2068, 0.46], ["Si", 0.483, 0.4712, 0.4541], ["Si", 0.7775, 0.7822, 0.4628], ["Si", 0.1187, 0.3777, 0.4066], ["Si", 0.373, 0.1255, 0.4089], ["Si", 0.1307, 0.8651, 0.4041], ["Si", 0.3846, 0.6201, 0.4086], ["Si", 0.635, 0.3626, 0.4136], ["Si", 0.8844, 0.1105, 0.4122], ["Si", 0.6243, 0.8783, 0.4161], ["Si", 0.8683, 0.6335, 0.4113], ["Si", 0.9952, 0.246, 0.3643], ["Si", 0.2513, 0.9997, 0.3629], ["Si", 0.9953, 0.7467, 0.3624], ["Si", 0.2513, 0.5009, 0.363], ["Si", 0.5037, 0.25, 0.3645], ["Si", 0.7494, 0.9974, 0.3656], ["Si", 0.5046, 0.7539, 0.3656], ["Si", 0.7496, 0.4983, 0.3662], ["Si", 0.125, 0.125, 0.3178], ["Si", 0.375, 0.375, 0.3178], ["Si", 0.125, 0.625, 0.3178], ["Si", 0.375, 0.875, 0.3178], ["Si", 0.625, 0.125, 0.3178], ["Si", 0.875, 0.375, 0.3178], ["Si", 0.625, 0.625, 0.3178], ["Si", 0.875, 0.875, 0.3178], ["Si", 0.0, 0.0, 0.2724], ["Si", 0.25, 0.25, 0.2724], ["Si", 0.0, 0.5, 0.2724], ["Si", 0.25, 0.75, 0.2724], ["Si", 0.5, 0.0, 0.2724], ["Si", 0.75, 0.25, 0.2724], ["Si", 0.5, 0.5, 0.2724], ["Si", 0.75, 0.75, 0.2724], ["Si", 0.125, 0.375, 0.227], ["Si", 0.375, 0.125, 0.227], ["Si", 0.125, 0.875, 0.227], ["Si", 0.375, 0.625, 0.227], ["Si", 0.625, 0.375, 0.227], ["Si", 0.875, 0.125, 0.227], ["Si", 0.625, 0.875, 0.227], ["Si", 0.875, 0.625, 0.227], ["Si", 0.0, 0.25, 0.1816], ["Si", 0.25, 0.0, 0.1816], ["Si", 0.0, 0.75, 0.1816], ["Si", 0.25, 0.5, 0.1816], ["Si", 0.5, 0.25, 0.1816], ["Si", 0.75, 0.0, 0.1816], ["Si", 0.5, 0.75, 0.1816], ["Si", 0.75, 0.5, 0.1816], ["Si", 0.125, 0.125, 0.1362], ["Si", 0.375, 0.375, 0.1362], ["Si", 0.125, 0.625, 0.1362], ["Si", 0.375, 0.875, 0.1362], ["Si", 0.625, 0.125, 0.1362], ["Si", 0.875, 0.375, 0.1362], ["Si", 0.625, 0.625, 0.1362], ["Si", 0.875, 0.875, 0.1362], ["Si", 0.9982, 0.9997, 0.091], ["Si", 0.2437, 0.2588, 0.0908], ["Si", 1.0, 0.4985, 0.0893], ["Si", 0.2518, 0.7531, 0.0868], ["Si", 0.4935, 0.9984, 0.0896], ["Si", 0.7538, 0.2533, 0.0908], ["Si", 0.4979, 0.5019, 0.0901], ["Si", 0.7422, 0.7569, 0.0909], ["Si", 0.1187, 0.3721, 0.0395], ["Si", 0.3632, 0.1295, 0.0473], ["Si", 0.1193, 0.8821, 0.0421], ["Si", 0.3809, 0.6245, 0.0405], ["Si", 0.6306, 0.3819, 0.0463], ["Si", 0.8804, 0.1289, 0.0453], ["Si", 0.609, 0.8663, 0.0417], ["Si", 0.8731, 0.6332, 0.0496], ["Si", 0.0291, 0.2097, 0.9929], ["Si", 0.1998, 0.0536, 0.0015], ["Si", 0.0096, 0.7306, 0.9985], ["Si", 0.2236, 0.5274, 0.9961], ["Si", 0.5182, 0.2336, 0.0078], ["Si", 0.7279, 0.0176, 0.0078], ["Si", 0.5215, 0.7183, 0.9861], ["Si", 0.7359, 0.5327, 0.0024], ["O", 0.8336, 0.4859, 0.9626], ["O", 0.4795, 0.4273, 0.7089], ["O", 0.6986, 0.0759, 0.5828], ["N", 0.7465, 0.0742, 0.7705], ["O", 0.9792, 0.4662, 0.8207], ["N", 0.8689, 0.357, 0.597], ["Ti", 0.7326, 0.7292, 0.5709], ["N", 0.9724, 0.2406, 0.9392], ["N", 0.5858, 0.1571, 0.8559], ["N", 0.1208, 0.6337, 0.9867], ["Hf", 0.756, 0.2213, 0.7283], ["O", 0.9454, 0.1244, 0.5964], ["O", 0.0622, 0.3593, 0.6667], ["N", 0.1165, 0.5857, 0.6017], ["Hf", 0.6474, 0.9256, 0.7453], ["Ti", 0.1926, 0.4209, 0.6306], ["Ti", 0.9239, 0.2587, 0.6451], ["O", 0.5946, 0.3829, 0.6286], ["Ti", 0.379, 0.0864, 0.7458], ["O", 0.8674, 0.4886, 0.7488], ["O", 0.2152, 0.6118, 0.8386], ["O", 0.7255, 0.3151, 0.7868], ["Hf", 0.3339, 0.3663, 0.7488], ["O", 0.3328, 0.9758, 0.6833], ["N", 0.0555, 0.855, 0.8288], ["Hf", 0.1525, 0.9217, 0.7083], ["O", 0.5986, 0.9724, 0.6806], ["Hf", 0.8064, 0.6527, 0.9178], ["O", 0.7485, 0.8399, 0.7979], ["O", 0.969, 0.4808, 0.4981], ["O", 0.6388, 0.2885, 0.5517], ["O", 0.481, 0.9717, 0.7683], ["Hf", 0.7642, 0.9524, 0.6449], ["O", 0.2153, 0.0855, 0.5807], ["O", 0.3363, 0.2808, 0.8794], ["O", 0.5917, 0.2113, 0.6986], ["O", 0.5267, 0.5101, 0.5034], ["O", 0.8928, 0.6205, 0.6746], ["O", 0.0502, 0.1482, 0.8373], ["O", 0.6934, 0.747, 0.8825], ["O", 0.7806, 0.8409, 0.7022], ["Hf", 0.9857, 0.4851, 0.5626], ["Ti", 0.7314, 0.1673, 0.8263], ["O", 0.1677, 0.7488, 0.6716], ["O", 0.9378, 0.7669, 0.9514], ["Ti", 0.9645, 0.1234, 0.8899], ["O", 0.6262, 0.8412, 0.6096], ["O", 0.1552, 0.3244, 0.7555], ["Hf", 0.2697, 0.8703, 0.8212], ["Hf", 0.0497, 0.6338, 0.8167], ["O", 0.4658, 0.5105, 0.8876], ["O", 0.512, 0.9894, 0.9256], ["O", 0.7728, 0.9866, 0.9575], ["O", 0.414, 0.2743, 0.5485], ["Ti", 0.3968, 0.3878, 0.9187], ["Ti", 0.4147, 0.1644, 0.8454], ["O", 0.4329, 0.0085, 0.5107], ["O", 0.9431, 0.7292, 0.766], ["O", 0.9983, 0.9071, 0.6599], ["O", 0.8562, 0.8447, 0.6004], ["Ti", 0.2239, 0.6411, 0.7229], ["Ti", 0.5076, 0.6207, 0.7126], ["Hf", 0.7632, 0.5027, 0.6349], ["Hf", 0.7816, 0.661, 0.7336], ["Hf", 0.472, 0.8916, 0.6401], ["Hf", 0.5237, 0.4469, 0.5652], ["O", 0.2803, 0.482, 0.9473], ["O", 0.2151, 0.7892, 0.7547], ["Hf", 0.2439, 0.9209, 0.5376], ["O", 0.2808, 0.7874, 0.4964], ["N", 0.3948, 0.2288, 0.7859], ["N", 0.8687, 0.6123, 0.5879], ["O", 0.3672, 0.3772, 0.4613], ["O", 0.8952, 0.8762, 0.4704], ["Hf", 0.3485, 0.6573, 0.8842], ["O", 0.8445, 0.2861, 0.8582], ["O", 0.2647, 0.0173, 0.9543], ["N", 0.6525, 0.6378, 0.9723], ["O", 0.1293, 0.3559, 0.5731], ["N", 0.2256, 0.812, 0.8929], ["Hf", 0.6155, 0.7236, 0.8244], ["Hf", 0.0869, 0.154, 0.7756], ["Ti", 0.3582, 0.9352, 0.9147], ["O", 0.1345, 0.086, 0.6615], ["O", 0.8061, 0.0622, 0.8725], ["O", 0.3473, 0.8291, 0.5908], ["Ti", 0.4942, 0.3089, 0.668], ["O", 0.7068, 0.2681, 0.9339], ["Ti", 0.8006, 0.2142, 0.5611], ["O", 0.131, 0.6238, 0.4641], ["O", 0.8267, 0.3606, 0.681], ["N", 0.3347, 0.0147, 0.8572], ["O", 0.9472, 0.2473, 0.7428], ["Ti", 0.8158, 0.4405, 0.8199], ["O", 0.1085, 0.8658, 0.5815], ["O", 0.3585, 0.5694, 0.7509], ["O", 0.6627, 0.5751, 0.6882], ["O", 0.1056, 0.9842, 0.498], ["O", 0.7192, 0.5816, 0.801], ["N", 0.835, 0.2233, 0.5041], ["Ti", 0.248, 0.2448, 0.5566], ["O", 0.3473, 0.2186, 0.701], ["Ti", 0.053, 0.0039, 0.6123], ["N", 0.5859, 0.7275, 0.7487], ["Ti", 0.9258, 0.8834, 0.7896], ["O", 0.7871, 0.4963, 0.8803], ["Hf", 0.2861, 0.6669, 0.6185], ["O", 0.2113, 0.2251, 0.4976], ["N", 0.2283, 0.0304, 0.7634], ["Ti", 0.9986, 0.4085, 0.7287], ["O", 0.9621, 0.6756, 0.875], ["O", 0.4309, 0.7547, 0.9434], ["N", 0.4295, 0.7608, 0.838], ["O", 0.2595, 0.5262, 0.6723], ["O", 0.028, 0.9862, 0.9118], ["Hf", 0.5409, 0.1306, 0.5536], ["Hf", 0.6596, 0.0897, 0.919], ["O", 0.827, 0.1235, 0.6706], ["Ti", 0.2976, 0.128, 0.6438], ["N", 0.3102, 0.2895, 0.6251], ["Hf", 0.9864, 0.7205, 0.6288], ["O", 0.1025, 0.5532, 0.7461], ["O", 0.4255, 0.7188, 0.6686], ["O", 0.6168, 0.1223, 0.9939], ["O", 0.6382, 0.5803, 0.5884], ["N", 0.7216, 0.745, 0.5128], ["O", 0.0042, 0.988, 0.7485], ["O", 0.4468, 0.0711, 0.611], ["Ti", 0.0561, 0.8262, 0.8944], ["O", 0.6137, 0.1218, 0.4797], ["Ti", 0.8345, 0.3521, 0.9188], ["O", 0.4699, 0.2925, 0.9613], ["O", 0.3693, 0.525, 0.5905]]}, "definitions": "The barrier for holes is the channel's valence edge less the insulator's, and that for electrons is the insulator's conduction edge less the channel's. By our own rule, the glass's valence edge passes over one filled level for every 20 anions, which in oxides usually puts it 0.2 to 0.7 eV under the highest, and with nitrogen can put it further. Its conduction edge passes over up to as many empty levels that are spread over fewer than ten atoms.", "notes_on_the_results": {"why_null": "Most of this design's stacks have no gap, so charge can cross their interfaces and pin the line-up. The mean barriers are left null, as are those of each stack with no gap."}, "run_times": ["r²SCAN and HSE06 on the channel's crystal in our DFT code (8 atoms): 26 s on 16 vCPUs (Intel Xeon).", "melt, quench and vibrations of the glass with PET-MAD, 6 runs (107 atoms): 1,925 to 3,617 s each on 4 vCPUs (AMD EPYC).", "r²SCAN relaxation of the glass in our DFT code, 6 runs (107 atoms): 217 to 420 s each on 16 vCPUs (AMD EPYC).", "levels of the glass in our DFT code, once with HSE06 and twice with dielectric-dependent PBE0, 6 runs (107 atoms): 442 to 1,060 s each on 16 vCPUs (AMD EPYC, Intel Xeon).", "melt and quench of the insulator on the channel with PET-MAD, 10 runs (221 atoms): 563 to 1,511 s each on 16 vCPUs (AMD EPYC, Intel Xeon).", "r²SCAN relaxation of the stack in our DFT code, 10 runs (221 atoms): 122 to 383 s each on 16 vCPUs (AMD EPYC, Intel Xeon)."]}